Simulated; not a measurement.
{"formula": "Rb3Hg2Cl2F5", "space_group": "I4/mmm", "property": "effective masses", "method": {"name": "r²SCAN without spin–orbit coupling or phonons, as the bare bands' conductivity masses, averaged over each edge's carriers at 300 K", "program": "The DFT code and BoltzTraP2 26.3.1", "known_error": "In our tests against HSE06 with spin–orbit coupling, r²SCAN's mean masses were 8% off for the electrons of 12 semiconductors and 13% off for the holes of nine, which were mostly too light."}, "notes": ["A carrier's mass is the harmonic mean over directions.", "The distance to the next band is the least at one k-point, among the states within 0.1 eV of the edge.", "Spin–orbit coupling on its heavy atoms can change the masses markedly.", "Values are capped at 50 mₑ. A heavier mass is only rough, and the interpolation's noise can make it far too light.", "Coordinates of k are in the reciprocal axes of the conventional cell.", "The remaining notes are on the crystal's structure and ground state.", "The gap of a halide in r²SCAN is typically 25 to 35% too narrow, by our tests."], "caution": "Some of these results are doubtful; see the notes after them.", "values": {"electron_mass_mₑ": 0.51, "electron_masses_by_direction_mₑ": {"in the ab plane": 0.53, "along c": 0.48}, "electron_density_of_states_mass_mₑ": 0.5, "effective_density_of_conduction_states_at_300_K_per_cm3": 8.8e+18, "conduction_bottom_at": "Γ", "distance_to_the_next_conduction_band_eV": 1.37, "hole_mass_mₑ": 2.7, "hole_masses_by_direction_mₑ": {"in the ab plane": 1.8, "along c": "over 50"}, "hole_density_of_states_mass_mₑ": 5.3, "effective_density_of_valence_states_at_300_K_per_cm3": 3e+20, "valence_top_at": "zone-boundary point k = (0.5, 0.5, 0)", "distance_to_the_next_valence_band_eV": 0.24}, "structure": {"cell": {"a": 4.664, "c": 24.227}, "sites": [["Rb", "2a", 0, 0, 0], ["Rb", "4e", 0, 0, 0.1643], ["Hg", "4e", 0, 0, 0.4078], ["Cl", "4e", 0, 0, 0.3038], ["F", "2b", 0, 0, 0.5], ["F", "8g", 0, 0.5, 0.0858]], "relaxed_in": "r²SCAN", "starting_structure": "a calculated one from the Alexandria database"}, "ground_state": {"method": "r²SCAN", "program": "dft", "energy_above_hull_meV_per_atom": 1, "magnetic_order": "none"}, "notes_on_the_results": {"notes": ["Holes, whose edge lies at the zone-boundary point k = (0.5, 0.5, 0): 1.80 mₑ in the ab plane and 110 along c, with a harmonic mean of 2.68. Their density-of-states mass, with all bands and valleys, is 5.28 mₑ. At the edge's own wavevector, the next band lies 0.24 eV lower. Among the states within 0.1 eV of the edge, that vertical distance is no smaller.", "HSE06 puts the valence top at zone-boundary point k = (0.5, 0.5, 0.5), so the holes' masses may differ from these."]}, "run_times": {"this_property": ["r²SCAN single point with band energies (12 atoms, 49 k-points, bands at 30 k-points): 24 s on 4 vCPUs (Intel Xeon).", "r²SCAN single point with band energies, 4 runs (12 atoms, 49 k-points): from 9 s (bands at 174 k-points) to 20 s (bands at 320 k-points) on 16 vCPUs, summing to 60 s.", "BoltzTraP2, band interpolation and Boltzmann transport (12 atoms, 4 bands, 419 irreducible k-points): 4 s on 4 vCPUs (Intel Xeon).", "Together these used 18 vCPU-minutes."]}}